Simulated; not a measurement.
{"formula": "VSe2", "space_group": "P-3m1", "property": "relaxed structure and ground state", "method": {"name": "PBEsol", "program": "dft", "in_general": "The crystal is relaxed with density functional theory in a plane-wave PAW code, using PBEsol, a GGA functional, with spin. DFT starts from a learned potential's guess (PET-MAD or PET-OMat) where that lies near the starting structure, and from the starting structure too where the guess goes far. A few collinear magnetic orders are tried wherever a moment survives, and the relaxation keeps the starting symmetry unless such an order lowers it. All this is at 0 K, for perfectly ordered crystals, without zero-point energy, spin–orbit coupling, a Hubbard U or long-range dispersion forces.", "caveats": ["The ground state's runs didn't search the filling of the open d or f shell, so a state of lower energy, perhaps with a gap, may have been missed."]}, "values": {"volume_Å3_per_atom": 19.14, "density_g_per_cm3": 6.04, "formation_energy_eV_per_atom": -0.726, "band_gap_eV": 0.0, "magnetic_order": "antiferromagnetic", "net_spin_moment_μB_per_formula_unit": 0.0, "largest_atomic_spin_moment_μB": 0.31}, "structure": {"cell": {"a": 3.277, "c": 6.176}, "sites": [["V", "1a", 0, 0, 0], ["Se", "2d", "1/3", "2/3", 0.2543]], "relaxed_in": "PBEsol", "starting_structure": "a calculated one from the Materials Project", "before_relaxation": {"space_group": "P-3m1", "cell": {"a": 3.426, "c": 6.35}, "sites": [["V", "1a", 0, 0, 0], ["Se", "2d", "1/3", "2/3", 0.2413]]}}, "notes_on_the_results": {"notes": ["Relaxed VSe₂: space group P-3m1, 3 atoms in the primitive cell, 19.14 Å³ per atom, 6.04 g/cm³", "Neighbours: V has 6 Se at 2.46 Å and 6 V at 3.28 Å [VSe₆ octahedron, angles 84 to 96°]. Se has 3 V at 2.46 Å.", "The strongest bonds, judged by their lengths, form layers, and the shortest contact between those is Se–Se at 3.58 Å.", "DFT ends in this structure both from the starting structure and from a learned potential's guess.", "Formation energy: −0.726 eV per atom, from bcc V (space group Im-3m) and trigonal Se (space group P3_121).", "Magnetism: undecided, since the lowest states are too close to rank with confidence. The results here are for one of them, which is antiferromagnetic, with no net moment. Spins are parallel out to 5.68 Å, and opposed in all of the V–V pairs at 6.18 Å and in none at 6.55 Å. The spins form alternating (001) layers, 6.2 Å apart. The moments within atomic spheres, whose radii are about 0.4 of each atom's shortest bond and so grow with it, are V ±0.31 μB. DFT often gives a metal weak moments that the real one lacks, so these may not be real.", "This is the lowest state found from five collinear starts. On the structure relaxed from parallel spins, rougher runs with fewer k-points give the states these energies in meV per V, by the share of V–V pairs that are opposed: this order (all at 6.17 Å), −2.7; parallel, −1.0; no moments, 0. With each relaxed and with the full k-points, this state lies 1.5 meV per V below the state without moments.", "Band gap (PBEsol): none, so it is a metal. The density of states at the Fermi level, averaged over about 0.1 eV, is 0.65 per eV per atom."]}, "run_times": {"this_calculation": ["PBEsol single point, 7 runs: from 3 s (3 atoms, 648 k-points, light settings) to 10 s (6 atoms, 324 k-points, spin-polarised, light settings) on 4 vCPUs, summing to 39 s.", "PBEsol relaxation, 5 runs (3 atoms): from 6 s (864 k-points, 6 steps) to 21 s (576 k-points, spin-polarised, 11 steps) on 4 vCPUs, summing to 56 s.", "PBEsol relaxation, 5 runs: from 8 s (3 atoms, 4,356 k-points, 6 steps) to 38 s (3 atoms, 4,356 k-points, spin-polarised, 6 steps) on 16 vCPUs, summing to 1.7 min.", "PBEsol single point with band energies (6 atoms, 2,178 k-points, bands at 230 k-points, spin-polarised): 20 s on 16 vCPUs (Intel Xeon).", "Together these used 39 vCPU-minutes."]}}